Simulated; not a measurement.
{"series": "β-Hydride elimination from NHiPr in Si(NHiPr)Z3, in the gas", "what_changes": "the ligand Z, which stays", "about": "These values are gathered from the members' own records, and the series may have further members that aren't given here. A pair of members is compared in the methods that have both. The methods disagree on it if two put it in opposite orders, each by more than any stated margin, and it's otherwise too close to tell if one is within that margin. Signs are counted likewise. A percentage is null where the mean size is within the margin. Agreement between methods doesn't show that they're right.", "quantities": [{"quantity": "the reaction's enthalpy at 298 K, in kJ/mol", "methods_and_checks": ["Single points, in Gaussian bases, on PBE0-D3(BJ) structures, with shared vibrational and spin–orbit terms. CCSD(T) is in a triple-zeta basis, with MP2's correction to quadruple zeta. A member may never have been made. The check that follows covers only the members that are marked as within it. On 16 measured enthalpies of reductive elimination (of H2, CH4, SiH4 or a halogen, mostly from groups 13 and 14), ωB97M-V is off by a mean of 11 kJ/mol (3.7%), and passes the marks that were set beforehand."], "members": [{"member": "SiH3(NHiPr) (Z = H)", "ωB97M-V": 120.6, "PBE0-D3(BJ)": 126.1, "r²SCAN-D4": 118.5, "ωB97M(2)": 120.7, "CCSD(T)": 118.9}, {"member": "SiMe3(NHiPr) (Z = Me)", "ωB97M-V": 136.6, "PBE0-D3(BJ)": 140.4, "r²SCAN-D4": 133.6, "ωB97M(2)": 135.9, "CCSD(T)": 134.9}, {"member": "SiF3(NHiPr) (Z = F)", "ωB97M-V": 156.9, "PBE0-D3(BJ)": 162.6, "r²SCAN-D4": 156.9, "ωB97M(2)": 154.8, "CCSD(T)": 153.8}, {"member": "SiCl3(NHiPr) (Z = Cl)", "ωB97M-V": 157.6, "PBE0-D3(BJ)": 162.4, "r²SCAN-D4": 155.5, "ωB97M(2)": 157.8, "CCSD(T)": 155.1}, {"member": "Si(NHiPr)(NMe2)3 (Z = NMe2, dimethylamido)", "ωB97M-V": 152.1, "PBE0-D3(BJ)": 154.5, "r²SCAN-D4": 148.2, "ωB97M(2)": 149.7, "CCSD(T)": 149.1}, {"member": "Si(NHiPr)(OMe)3 (Z = OMe, methoxo)", "ωB97M-V": 155.8, "PBE0-D3(BJ)": 159.9, "r²SCAN-D4": 154.1, "ωB97M(2)": 154.2, "CCSD(T)": 153.6}], "agreement": {"margin": 4.0, "all methods": {"on_each_member's_sign": {"agree": 6, "disagree": 0}, "on_each_pair's_order": {"agree": 11, "disagree": 0, "too_close_to_tell": 4}}, "PBE0-D3(BJ) against ωB97M-V": {"on_each_member's_sign": {"agree": 6, "disagree": 0}, "on_each_pair's_order": {"agree": 11, "disagree": 0, "too_close_to_tell": 4}, "mean_difference": 4.38, "mean_absolute_difference_as_percent_of_the_mean_size": 3.0, "mean_absolute_difference_in_changes_between_members_as_percent_of_their_mean_size": 8.9}, "r²SCAN-D4 against ωB97M-V": {"on_each_member's_sign": {"agree": 6, "disagree": 0}, "on_each_pair's_order": {"agree": 11, "disagree": 0, "too_close_to_tell": 4}, "mean_difference": -2.13, "mean_absolute_difference_as_percent_of_the_mean_size": 1.5, "mean_absolute_difference_in_changes_between_members_as_percent_of_their_mean_size": 9.4}, "ωB97M(2) against ωB97M-V": {"on_each_member's_sign": {"agree": 6, "disagree": 0}, "on_each_pair's_order": {"agree": 11, "disagree": 0, "too_close_to_tell": 4}, "mean_difference": -1.08, "mean_absolute_difference_as_percent_of_the_mean_size": 0.8, "mean_absolute_difference_in_changes_between_members_as_percent_of_their_mean_size": 8.2}, "CCSD(T) against ωB97M-V": {"on_each_member's_sign": {"agree": 6, "disagree": 0}, "on_each_pair's_order": {"agree": 11, "disagree": 0, "too_close_to_tell": 4}, "mean_difference": -2.37, "mean_absolute_difference_as_percent_of_the_mean_size": 1.6, "mean_absolute_difference_in_changes_between_members_as_percent_of_their_mean_size": 4.5}}}, {"quantity": "the saddle point's enthalpy over the separate reactants at 298 K, in kJ/mol", "methods_and_checks": ["Single points, in Gaussian bases, on PBE0-D3(BJ) structures, with shared vibrational and spin–orbit terms. CCSD(T) is in a triple-zeta basis, with MP2's correction to quadruple zeta. A member may never have been made. The check that follows covers only the members that are marked as within it. A check on 9 measured activation energies (of β-hydride elimination from alkyls of B, Al and Ga, and of the decay of SiH4, Si2H6 and GeH4) missed its marks, as only 5 gave a saddle in PBE0. With ωB97M-V added for such saddles, 9 of the same cases give one, and ωB97M-V is off by a mean of 10 kJ/mol (6.3%), and most on Si2H6, whose saddle lies under its products. Its changes between like molecules are 83% off, and too few are clear for a verdict."], "members": [{"member": "SiH3(NHiPr) (Z = H)", "ωB97M-V": 299.4, "PBE0-D3(BJ)": 289.1, "r²SCAN-D4": 279.9, "ωB97M(2)": 306.9, "CCSD(T)": 308.6}, {"member": "SiMe3(NHiPr) (Z = Me)", "ωB97M-V": 313.7, "PBE0-D3(BJ)": 304.9, "r²SCAN-D4": 296.8, "ωB97M(2)": 317.2, "CCSD(T)": 317.4}, {"member": "SiF3(NHiPr) (Z = F)", "ωB97M-V": 283.9, "PBE0-D3(BJ)": 278.5, "r²SCAN-D4": 268.3, "ωB97M(2)": 291.3, "CCSD(T)": 299.3}, {"member": "SiCl3(NHiPr) (Z = Cl)", "ωB97M-V": 278.8, "PBE0-D3(BJ)": 269.2, "r²SCAN-D4": 260.9, "ωB97M(2)": 285.7, "CCSD(T)": 289.5}, {"member": "Si(NHiPr)(NMe2)3 (Z = NMe2, dimethylamido)", "ωB97M-V": 304.6, "PBE0-D3(BJ)": 294.8, "r²SCAN-D4": 283.5, "ωB97M(2)": 305.9, "CCSD(T)": 308.5}, {"member": "Si(NHiPr)(OMe)3 (Z = OMe, methoxo)", "ωB97M-V": 299.1, "PBE0-D3(BJ)": 291.8, "r²SCAN-D4": 282.0, "ωB97M(2)": 303.3, "CCSD(T)": 308.0}], "agreement": {"margin": 4.0, "all methods": {"on_each_member's_sign": {"agree": 6, "disagree": 0}, "on_each_pair's_order": {"agree": 12, "disagree": 0, "too_close_to_tell": 3}}, "PBE0-D3(BJ) against ωB97M-V": {"on_each_member's_sign": {"agree": 6, "disagree": 0}, "on_each_pair's_order": {"agree": 13, "disagree": 0, "too_close_to_tell": 2}, "mean_difference": -8.53, "mean_absolute_difference_as_percent_of_the_mean_size": 2.9, "mean_absolute_difference_in_changes_between_members_as_percent_of_their_mean_size": 13.8}, "r²SCAN-D4 against ωB97M-V": {"on_each_member's_sign": {"agree": 6, "disagree": 0}, "on_each_pair's_order": {"agree": 12, "disagree": 0, "too_close_to_tell": 3}, "mean_difference": -18.0, "mean_absolute_difference_as_percent_of_the_mean_size": 6.1, "mean_absolute_difference_in_changes_between_members_as_percent_of_their_mean_size": 15.2}, "ωB97M(2) against ωB97M-V": {"on_each_member's_sign": {"agree": 6, "disagree": 0}, "on_each_pair's_order": {"agree": 12, "disagree": 0, "too_close_to_tell": 3}, "mean_difference": 5.13, "mean_absolute_difference_as_percent_of_the_mean_size": 1.7, "mean_absolute_difference_in_changes_between_members_as_percent_of_their_mean_size": 19.2}, "CCSD(T) against ωB97M-V": {"on_each_member's_sign": {"agree": 6, "disagree": 0}, "on_each_pair's_order": {"agree": 12, "disagree": 0, "too_close_to_tell": 3}, "mean_difference": 8.63, "mean_absolute_difference_as_percent_of_the_mean_size": 2.9, "mean_absolute_difference_in_changes_between_members_as_percent_of_their_mean_size": 33.4}}}]}